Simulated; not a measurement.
{"formula": "TaO2", "space_group": "Pbca", "property": "point defect", "of": {"defect": "Ta vacancy"}, "method": {"name": "r²SCAN supercell at one k-point, searched from several starting structures in PBEsol, corrected for its size, and set against HSE06's band edges", "program": "VASP 6.6.1, with our DFT code for the band edges and the permittivity, and pydefect 0.10.1 for the correction", "known_error": "This sort of defect wasn't checked systematically, but donors' levels deeper than 0.1 eV were 0.4 eV from measured ones on average, and anion vacancies' 0.6 eV; formation energies were 0.5 eV off for Schottky and Frenkel pairs, nearly all in halides, and a like calculation of neutral oxygen vacancies was 0.8 eV off; those tests had no host whose gap r²SCAN closes."}, "notes": ["The values leave out spin–orbit coupling."], "caution": "Some of these results are doubtful; see the notes after them.", "structure": {"cell": {"a": 5.293, "b": 9.224, "c": 5.696}, "sites": [["Ta", "8c", 0.0934, 0.1207, 0.111], ["O", "8c", 0.0707, 0.7417, 0.1083], ["O", "8c", 0.2543, 0.5027, 0.3606]], "relaxed_in": "r²SCAN", "starting_structure": "a guess, made by putting other elements into another crystal's structure, and relaxing or resizing it with learned potentials"}, "values": {"stable_charges": null, "transition_levels": null, "formation_energy_with_fermi_level_at_valence_band_top_eV": null, "formation_energy_with_fermi_level_in_mid_gap_eV": null}, "ground_state": {"method": "r²SCAN", "program": "our DFT code", "energy_above_hull_meV_per_atom": 50, "magnetic_order": "none"}, "notes_on_the_results": {"notes": ["Charges from +3 to −1 were calculated, in a supercell of 96 atoms whose images lie 10.8 Å apart. There, at one mean-value k-point, away from Γ, VASP relaxed 14 defect structures with PBEsol, and then, with r²SCAN, the best at each charge that the defect held. A relaxation stops, often at its first step in the second functional, once it is predicted to gain under 4 meV more in the first or 8 meV in the second, and that gain is counted. One that runs out of steps may have up to 50 meV left. The size correction (after Kumagai and Oba) uses a static permittivity taken as 24 to 35 by axis. In our DFT code's perturbation theory with r²SCAN a polar vibration is imaginary, at 147i cm⁻¹, perhaps only for want of k-points, and that vibration is taken as real and very soft. That functional gives this crystal next to no gap, so the permittivity is a rough one, from a coarse k-mesh that avoids the points of high symmetry, and with the response to a field in HSE06.", "The band edges are HSE06's, by our DFT code, 0.5 eV apart. Aligned by the mean electrostatic potential, HSE06's valence-band top lies 0.32 eV below r²SCAN's, and its conduction-band bottom 0.23 eV above r²SCAN's, whose bands overlap by 0.06 eV with the supercell's settings. Since its bands meet or nearly do, r²SCAN's edges needn't be the same states as HSE06's, so whatever rests on them is rough. Unless it is said below, a deep level stays put while those edges move, so its depth changes by that edge's shift.", "The defect's levels aren't settled, since the perfect crystal itself gains by the distortion that the defect sets off.", "What follows is what came out all the same, and none of it is settled. Started from the distortion around one of the defect's states, the perfect supercell falls by 0.17 eV in PBEsol, and each state's energy may hold a gain of that kind. As the Fermi level rises through the gap, the defect's charge goes from +3 to +2, then +1, then 0. (+3/+2) isn't settled: at a charge of +2, not every starting structure settled in the search for a distortion that traps its electron. (+2/+1) isn't settled: at a charge of +2, not every starting structure settled in the search for a distortion that traps its electron. (+1/0) isn't settled: at a charge of +1, a further electron may well be held like the one before it, but this method can't show by how much. It isn't known whether the defect can turn negative.", "At a charge of +3, its 6 nearest O (at first 1.96 to 2.14 Å away) move by up to 0.3 Å outwards and 0.1 Å inwards.", "Formation energy, not settled: −1.11 eV or less with the Fermi level in mid-gap (−1.83 eV at the valence-band top and −0.79 eV or less at the conduction-band bottom), under the conditions of growth that favour the defect most, with a chemical potential, counted from the element at 0 K, of −0.11 eV for Ta, in equilibrium with solid Ta₄O₅ (structure by analogy) and solid Ta₂O₅ (structure by analogy). Where the energy is below zero, the defect would form until it had moved the Fermi level. These energies put the crystal 50 meV per atom above its competing phases of other formulas, so it is taken as level with them, which narrows the chemical potentials' range or fixes them.", "These further numbers aren't settled. With a calculated band mass of 2 free-electron masses, a hydrogen-like model would bind the electron at a charge of +2 by roughly 0.3 eV, though it doesn't hold for so tight an orbit.", "With so narrow a gap in r²SCAN the bands are far from parabolic, so the band mass is rough, and so is a shallow level's depth.", "The remaining notes are on the crystal's structure and ground state.", "Another structure of this formula, in space group I4_1/a, lies 11 meV per atom below the crystal.", "The ground state's bands, in r²SCAN, touch or overlap only slightly, and that functional can close a real gap.", "Spin–orbit coupling takes the ground state's density of states at the Fermi level from 0.05 to 0.01 per eV per atom."]}, "run_times": {"this_property": ["Our DFT code, r²SCAN single point (24 atoms, 36 k-points): 9 s on 4 vCPUs (AMD EPYC).", "Our DFT code, HSE06 single point with band energies, 2 runs (24 atoms, 75 k-points): 4.0 min (bands at 7 k-points) and 4.2 min (bands at 8 k-points) on 16 vCPUs (AMD EPYC).", "Our DFT code, HSE06 single point (24 atoms, 75 k-points): 73 s on 16 vCPUs (AMD EPYC).", "Our DFT code, r²SCAN single point with band energies (24 atoms, 64 k-points, bands at 4 k-points): 17 s on 4 vCPUs (AMD EPYC).", "Our DFT code, r²SCAN DFPT permittivity and Born charges with their ground state (24 atoms, 32 k-points): 4.2 min on 16 vCPUs (AMD EPYC).", "Our DFT code, HSE06 DFPT permittivity and Born charges with their ground state (24 atoms, 32 k-points): 30 min on 32 vCPUs (AMD EPYC).", "Our DFT code, r²SCAN DFPT Γ-point phonons with their ground state (24 atoms, 32 k-points): 17 min on 16 vCPUs (AMD EPYC).", "pydefect, finite-size charge corrections, 14 runs: 2 to 3 s each on 4 vCPUs (AMD EPYC), summing to 37 s.", "Its runs, timed or not, include those on the perfect crystal, and any on an element, but not those behind its hull of competing phases."]}}